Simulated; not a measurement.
{"title": "Cl* → Cl(g), at a surface Ga atom at the trench's edge on GaAs(001)-β2(2×4)", "sort": "desorption of a radical", "process": "epitaxy on GaAs from the vapour, or its doping, pretreatment or contamination", "equation": "Cl* → Cl(g)", "surface": "GaAs(001)-β2(2×4): two As dimers on top and one in a trench. It is clean but for the reacting site. The site is a threefold atom at the trench's edge and the dimer atom that it bears (Ga and As), of which the first bears Cl and the second nothing. The step takes place at the first of those two atoms. In the equation, * marks a group on the surface.", "series": [{"series": "desorption of a radical, as the reaction changes (crystal: GaAs; face: (001)-β2(2×4); cover of the other sites: none; other atom's group: nothing; at a surface Ga atom at the trench's edge)", "what_changes": "the reaction", "here": "Cl* → Cl(g)"}, {"series": "desorption of a radical, as the site changes (reaction: Cl* → Cl(g); crystal: GaAs; face: (001)-β2(2×4); cover of the other sites: none; other atom's group: nothing)", "what_changes": "the site", "here": "at a surface Ga atom at the trench's edge"}, {"series": "desorption of a radical, as the crystal changes (reaction: Cl* → Cl(g); face: (001)-β2(2×4); cover of the other sites: none; site: a threefold atom at the trench's edge and the dimer atom that it bears; other atom's group: nothing)", "what_changes": "the crystal", "here": "GaAs, at a surface Ga atom at the trench's edge"}], "method": {"slab": "The slab has 7 atomic layers, and was built at the bulk's r²SCAN+rVV10 lattice constants. Its lowest two layers are held, as is the underside's ending of H on three dangling bonds in four. The top's reconstruction and cover were chosen, and weren't tested against others. For this record DFT relaxed all but the 56 held atoms of the slab's 125 (Ga₄₄As₅₆H₂₄Cl), in a periodic cell of 15.97 by 15.97 Å at 90° (2.55 nm²) that is 22.5 Å high.", "dft": "Plane-wave PAW DFT in our DFT code, with a cutoff of 510 eV (around which the plane waves fade out), the single k-point (0.25, 0.25), Gaussian smearing of 0.02 eV and a dipole correction. Each gas is one molecule in a box, at the same cutoff. Structures were converged on r²SCAN+rVV10's own forces, to 0.03 eV/Å unless a doubt says otherwise, by our optimiser, in which a learned potential only chooses the next point. Each energy is then a single point with a search for lower electronic states, magnetic ones included. The values in HSE06-D3(BJ), rev-vdW-DF2, RPBE and ωB97M-V are such single points on r²SCAN+rVV10's structures, and not those methods' own minima or saddles. RPBE has no dispersion term, so can put a state that dispersion binds, as it does a large adsorbed molecule, far too high.", "search": "Where a state's sites or forms were searched, that was done with the potential PET-MAD (PET-MAD-S 1.6, learned from r²SCAN without spin), with D3(BJ) added. DFT relaxed the lowest few, and its lowest is given, passing over any that were seen to have split or swapped atoms. A lower form may exist.", "warnings": "The optimiser's points go through the program's interface for dynamics, which can warn of a trajectory's energy whenever the search jumps to an unrelated structure. A real change of electronic state at a given structure shows against its single point, and is then listed as a doubt."}, "known_errors": ["Too few measurements were found to check this sort of step. Against the measured barrier to methyl's desorption from GaAs(001), whose face and coverage needn't be ours, r²SCAN+rVV10 was 0.37 eV too low (19% of its size). On the same structures the error was 0.26 eV (13%) in HSE06-D3(BJ), 0.36 eV (18%) in rev-vdW-DF2, 0.74 eV (38%) in RPBE.", "On our structures, mostly of non-metals, VASP's single points repeated 133 of r²SCAN+rVV10's barriers to 0.008 eV on average (1% of their mean size), and 159 reaction energies to 0.012 eV (1%). A finer k-mesh moved such values by under 0.01 eV on average (under 1%), and by 0.17 eV at most.", "Energies are electronic ones, extrapolated to no smearing, with no zero-point, thermal or entropy terms and no spin–orbit coupling. They hold for this slab and coverage, and the slab's size wasn't varied for this case."], "doubts": ["Some of these results are doubtful; see the notes after them."], "values": [{"quantity": "desorption energy", "definition": "The energy that it takes to break the Ga–Cl bond and carry the radical to the gas, with the surface relaxed before and after. No path between the two was calculated.", "eV": {"r²SCAN+rVV10": 2.89, "HSE06-D3(BJ)": 2.69, "rev-vdW-DF2": 2.84, "RPBE": 2.45}, "agreement": "The slab's 3 methods with dispersion agree on the sign, and span 0.20 eV, or 7% of r²SCAN+rVV10's value. RPBE, without dispersion, has the same sign as r²SCAN+rVV10."}], "notes": ["HSE06-D3(BJ)'s values are less sure, since the program warned of the state “the surface before” (gap may close)."], "states": {"about": "All of these are r²SCAN+rVV10's, unless a key names another method. An atom's number is its place in the cell, and a bonded neighbour is any atom within about 1.3 times the sum of the covalent radii, which at a saddle can be a mere contact. Bader's charges are left out where their basins were doubtful, and on a slab with covalent bonds between like atoms, where their signs can mislead. Löwdin's are on another scale, and are too positive by the electrons that their orbitals miss, as their mean shows. Atoms' moments are Hirshfeld's. A slab's gap and edges are those of the whole thin slab at its k-points, surface states and underside included, so they aren't the material's own. Those points omit Γ, so they can overstate even the slab's gap, and serve only to compare states. The dipole is the whole cell's, and is positive where its positive end is on top.", "each": [{"state": "the surface before", "formula": "Ga₄₄As₅₆H₂₄Cl", "forms_relaxed_by_dft": 2, "bonded_neighbours_Å": {"Ga14": "Cl125 2.20, As4 2.45, As31 2.46, As27 2.52", "Cl125": "Ga14 2.20"}, "loewdin_charges_e": {"Ga14": 0.27, "Cl125": -0.3, "mean of all atoms": 0.03}, "moments_muB": {"cell": 1.0, "As4": 0.12, "As97": 0.12, "As99": 0.11}, "gap_eV": {"r²SCAN+rVV10": 0.03, "HSE06-D3(BJ)": 0.08}, "dipole_e_Å": -1.29, "positions_Å": "As4 8.03 6.74 15.53; Ga14 9.93 6.16 14.09; As27 10.05 4.01 12.78; As31 10.10 7.96 12.42; Cl125 11.87 6.20 15.11"}, {"state": "the surface after", "formula": "Ga₄₄As₅₆H₂₄", "forms_relaxed_by_dft": 2, "bonded_neighbours_Å": {"Ga14": "As4 2.39, As31 2.41, As27 2.46"}, "loewdin_charges_e": {"Ga14": 0.23, "mean of all atoms": 0.03}, "gap_eV": {"r²SCAN+rVV10": 1.57, "HSE06-D3(BJ)": 2.01}, "band_edges_from_the_vacuum_eV": {"r²SCAN+rVV10": {"highest_filled": -5.35, "lowest_empty": -3.77}, "HSE06-D3(BJ)": {"highest_filled": -5.56, "lowest_empty": -3.55}}, "dipole_e_Å": -0.84, "positions_Å": "As4 8.02 6.72 15.61; Ga14 9.47 6.13 13.81; As27 10.08 3.98 12.78; As31 10.14 7.99 12.43"}, {"state": "Cl in the gas", "formula": "Cl", "bonded_neighbours_Å": {"Cl1": "none"}, "loewdin_charges_e": {"Cl1": 0.01, "mean of all atoms": 0.01}, "moments_muB": {"molecule": 1.0, "Cl1": 1.0}}]}, "notes_on_the_results": {"doubts": ["In at least one state a carrier lies partly on the slab's held underside, so the energies may differ from a thick crystal's."]}, "run_times": ["relaxations with the learned potential PET-MAD and D3(BJ), 2 runs (124 to 125 atoms): 31 to 34 s each on 8 vCPUs (AMD EPYC).", "r²SCAN+rVV10 relaxation in our DFT code, with the learned potential PET-MAD choosing the steps, 4 runs (124 to 125 atoms): 63 to 2,737 s each on 16 vCPUs (AMD EPYC, Intel Xeon).", "r²SCAN+rVV10 single point in our DFT code, with a search for lower electronic states, 4 runs (124 to 125 atoms): 169 to 703 s each on 16 vCPUs (AMD EPYC, Intel Xeon).", "rev-vdW-DF2 single point in our DFT code, with a search for lower electronic states, 2 runs (124 to 125 atoms): 110 to 881 s each on 16 vCPUs (AMD EPYC, Intel Xeon).", "RPBE single point in our DFT code, with a search for lower electronic states, 2 runs (124 to 125 atoms): 95 to 891 s each on 16 vCPUs (AMD EPYC, AMD EPYC 9755).", "HSE06-D3(BJ) single point in our DFT code, with a search for lower electronic states (125 atoms): 2,107 s on 32 vCPUs (Intel Xeon).", "HSE06-D3(BJ) single point in our DFT code, with a search for lower electronic states (124 atoms): 34 s on one H100.", "ωB97M-V single point in our DFT code, with a search for lower electronic states (124 atoms): 90 s on one H200.", "r²SCAN+rVV10 relaxation of a molecule in our DFT code, with the learned potential PET-MAD choosing the steps (1 atoms): 79 s on 8 vCPUs (AMD EPYC).", "r²SCAN+rVV10 single point of a molecule in our DFT code, with a search for lower electronic states (1 atoms): 112 s on 8 vCPUs (AMD EPYC).", "rev-vdW-DF2 single point of a molecule in our DFT code, with a search for lower electronic states (1 atoms): 89 s on 8 vCPUs (AMD EPYC).", "RPBE single point of a molecule in our DFT code, with a search for lower electronic states (1 atoms): 29 s on 8 vCPUs (AMD EPYC).", "HSE06-D3(BJ) single point of a molecule in our DFT code, with a search for lower electronic states (1 atoms): 28 s on 8 vCPUs (AMD EPYC).", "ωB97M-V single point of a molecule in our DFT code, with a search for lower electronic states (1 atoms): 81 s on 8 vCPUs (AMD EPYC)."]}